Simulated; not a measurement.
{"formula": "Hf2Ru3Ir3", "space_group": "Pmmm", "property": "Mössbauer parameters", "of": {"nucleus": "193Ir"}, "method": {"name": "r²SCAN", "program": "dft", "known_error": "These runs use's own PAW data, which differ from the ground state's."}, "notes": ["Spin–orbit coupling is left out, which can move the gradients at and beside Hf and Ir. In our tests it moved some heavy elements' by next to nothing, and Bi's in Bi₂Se₃ by over half."], "values": {"sites": {"Ir1": {"isomer_shift_mm_per_s": 0.91, "quadrupole_splitting_mm_per_s": -0.8, "Vzz_1e21_V_per_m2": -5.02, "asymmetry": 0.43, "Vzz_axis": "along b"}, "Ir2": {"isomer_shift_mm_per_s": 1.06, "quadrupole_splitting_mm_per_s": -1.25, "Vzz_1e21_V_per_m2": -7.81, "asymmetry": 0.49, "Vzz_axis": "along c"}}, "mean_isomer_shift_mm_per_s": 1.01}, "structure": {"cell": {"a": 3.925, "b": 3.926, "c": 7.899}, "sites": [["Hf", "2q", 0, 0, 0.2505], ["Ru", "1b", 0.5, 0, 0], ["Ru", "1e", 0, 0.5, 0], ["Ru", "1g", 0, 0.5, 0.5], ["Ir", "1d", 0.5, 0, 0.5], ["Ir", "2t", 0.5, 0.5, 0.2497]], "relaxed_in": "r²SCAN", "starting_structure": "a calculated one from the Alexandria database"}, "ground_state": {"method": "r²SCAN", "program": "dft", "energy_above_hull_meV_per_atom": 103, "magnetic_order": "none"}, "notes_on_the_results": {"notes": ["The parameters are for atoms at rest. Velocities are for the γ ray of 73 keV. The splitting has the sign of eQVzz, for the ground level's tabulated quadrupole moment Q of +751 mb (Stone, IAEA, INDC(NDS)-0833, 2021). A site's number counts its element's sites in the structure's order.", "By Löwdin's projections in the DFT code, Ir1's d orbitals hold 7.92 electrons, and dxy + dx²−y² − (dxz + dyz)/2 − dz² is +0.11, with z along the axis of Vzz; Ir2's d orbitals hold 7.91 electrons, and dxy + dx²−y² − (dxz + dyz)/2 − dz² is +0.09, with z along the axis of Vzz. These counts move charge from anions to cations, so they compare only between sites with like neighbours, and to about 0.03 electron. A positive imbalance makes Vzz more positive, but uneven p orbitals, which aren't counted, often outweigh it.", "The isomer shift is against Ir metal, from the density at the nucleus by a straight line that is fitted to the measured shifts of 7 sites. So few sites make the known error itself unsure, and five of them are complex ions, which we calculated in salts of our own choice."]}, "run_times": {"this_property": ["r²SCAN single point with electric field gradients (8 atoms, 3,150 k-points): 1.9 min on 4 vCPUs (Intel Xeon).", "r²SCAN single point with electric field gradients on a coarser k-mesh as a check (8 atoms, 1,408 k-points): 56 s on 4 vCPUs (Intel Xeon).", "r²SCAN single point (8 atoms, 770 k-points): 28 s on 4 vCPUs (AMD EPYC).", "Together these used 13 vCPU-minutes."]}}